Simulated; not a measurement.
{"material": "amorphous SiO₂/largely crystalline HfO₂ with an oxide layer of 50% Li and 50% Ti", "family": "dipole layers between amorphous silica and largely crystalline hafnia", "design": {"dopant": "Li", "codopant": "Ti", "share": 50}, "added_cations_1e14_per_cm2": {"Li": 3.63, "Ti": 3.63}, "method": "Learned potentials made this structure. NEP89 quenched the two films, and PET-MAD relaxed them, and then, with every mass set to 25 u, melted the middle of the stack at 5000 K, held it at 3200 K for 4.5 ps, cooled it to 1400 K in 9 ps and then to 100 K, and relaxed it. r²SCAN at 500 eV (PAW, Γ point, dipole correction) then relaxed it for up to 12 steps, towards 0.12 eV/Å. Atoms tagged 0 stayed where the potentials put them, and those tagged 2 moved as one body. The undoped stacks' and crystalline oxides' values were calculated beforehand in the DFT code, with the same PAW files. A threshold shift is the vacuum step of a blank, which is the same stack with a layer of HfO₂, less this stack's.", "check_against_measurements": "This method missed its check: for six elements, differences between mean shifts were 0.32 V off, where 0.25 was allowed and predicting no change gives 0.44. That supports a large change's direction, and not its size. The other quantities are unchecked. No measured shift was compared for Li. Measured with Ti alone, in other stacks: about +0.25 V for 1 nm of its oxide (Maeng et al., Applied Physics Letters 96, 082905, 2010).", "limits": "There is no silicon channel, gate metal or fixed charge, and the layer was put at the interface by hand. The potentials have no explicit long-range electrostatics. PET-MAD's energies favour large dipoles more than r²SCAN's do, so it probably exaggerates differences between layers. The slab's free faces can set its gap. The melt's height is fixed by an assumed volume for each oxide, which the added thickness mostly repeats.", "note": "This is one small glass. Its step scatters from glass to glass by 0.6 to 1.2 V, depending on the layer, so only the mean of many is a prediction. A state's shares are as the DFT code divides it among the atoms, and another division would give other shares.", "zero_of_the_shifts": "The blank only adds HfO₂ to HfO₂, which should shift nothing, yet its vacuum step lies 0.26 ± 0.05 V from that of the stack with no layer, for an unknown cause. So the zero of these shifts is unsure by about that much, and those from the blank were mostly more negative than the measured ones.", "threshold_shift_of_all_cells_V": {"mean": -0.652, "standard_error": 0.075, "cells": 128, "mean_from_the_stack_with_no_layer": -0.387}, "r2SCAN": {"vacuum_step_hafnia_less_silica_eV": -1.307, "slab_gap_eV": 2.645, "highest_filled_state_shares": {"Si": 0.05, "O": 0.93, "Hf": 0.0, "Li": 0.02, "Ti": 0.0}, "lowest_empty_state_shares": {"Si": 0.01, "O": 0.2, "Hf": 0.03, "Li": 0.0, "Ti": 0.76}, "threshold_shift_V": 0.345, "largest_force_left_eV_per_angstrom": 0.103, "dopants": {"Li": {"effective_coordination_number": 2.82, "oxygen_bond_angstrom": 1.904, "share_of_its_oxygens_on_Si": 0.5, "share_of_its_oxygens_on_Hf": 0.5}, "Ti": {"effective_coordination_number": 4.38, "oxygen_bond_angstrom": 1.862, "share_of_its_oxygens_on_Si": 0.33, "share_of_its_oxygens_on_Hf": 0.53}}, "Si_O_Si_bridges": 41, "oxygens_on_one_Si": 14, "O_O_bonds": 0}, "structure_from_the_learned_potentials": {"cell_angstrom": [10.5, 10.5, 28.0], "elements": "Si O Si O O Si Si O Si O O O O Si O Si O O O O Si O Si O O Si Si Si O O O O Si O O Si O O O Si O O O Si O Si O O O O O O O Si Si O O O O O O O Si Si Si O Si O O Si O O Hf Hf Hf Hf Hf O O O Hf Hf O Hf Hf O O O O O O Hf O O O O O O Hf Hf O Hf O O O O O O Hf O O O Hf O Hf O Hf Hf O O O O O Hf O Hf O O O O O Hf Hf O Hf Hf O O O O O O O O O O Li O O Li O Ti Ti O O O Ti O O Li Li Ti", "tags": "111100101001000000000101111000010101001010100010101100110001111111110011222122222111221121121212111112121112121222121121221212121221122121112122111111111111111111", "positions_angstrom": [[7.07, 4.743, 9.024], [4.76, 3.162, 12.273], [1.746, 1.265, 11.539], [5.471, 2.444, 17.694], [0.617, 8.298, 5.675], [5.634, 7.336, 8.356], [5.127, 3.003, 13.918], [6.863, 6.361, 8.806], [10.212, 9.716, 12.043], [8.092, 10.269, 7.752], [0.619, 5.64, 5.811], [4.818, 7.851, 9.644], [3.835, 1.949, 5.185], [0.667, 4.243, 6.641], [4.625, 6.351, 7.53], [8.202, 0.136, 6.157], [4.425, 3.103, 7.427], [7.179, 9.641, 5.345], [0.771, 4.534, 8.24], [8.822, 2.155, 8.386], [4.677, 1.736, 8.265], [5.911, 4.151, 9.882], [8.435, 2.931, 7.019], [2.458, 8.999, 9.291], [2.626, 2.37, 17.502], [0.166, 3.411, 13.024], [4.665, 1.778, 11.366], [1.352, 7.004, 6.271], [7.817, 1.752, 6.034], [5.42, 7.312, 5.184], [9.778, 3.491, 6.319], [0.012, 9.33, 10.446], [3.579, 0.453, 5.828], [8.763, 10.381, 12.431], [2.006, 3.444, 6.208], [3.268, 7.874, 10.093], [9.753, 10.49, 5.677], [1.272, 7.04, 7.905], [3.211, 8.445, 11.598], [5.799, 8.831, 5.75], [6.7, 8.984, 12.063], [2.869, 7.014, 5.723], [3.313, 1.048, 12.002], [7.788, 0.97, 8.8], [6.238, 1.427, 8.589], [0.658, 9.84, 6.173], [8.535, 4.593, 9.775], [2.009, 0.063, 5.618], [0.086, 6.13, 10.289], [0.725, 9.852, 7.782], [7.947, 0.261, 10.204], [10.465, 8.378, 12.944], [3.978, 0.544, 7.406], [3.627, 3.347, 6.031], [8.361, 7.99, 17.257], [1.488, 0.881, 9.969], [5.976, 8.555, 7.343], [4.214, 4.76, 5.432], [7.401, 4.099, 7.542], [7.098, 6.745, 14.302], [8.9, 4.898, 15.566], [4.166, 1.89, 9.824], [9.249, 5.386, 10.945], [1.176, 5.931, 9.076], [7.314, 10.421, 11.642], [9.754, 2.408, 13.861], [1.124, 9.902, 9.35], [9.813, 4.481, 12.151], [4.566, 9.791, 5.267], [4.319, 6.324, 5.927], [0.9, 0.24, 12.448], [2.554, 6.368, 9.916], [6.889, 4.238, 21.285], [9.476, 2.485, 22.383], [4.226, 9.487, 22.376], [9.668, 1.641, 15.725], [9.478, 9.484, 22.381], [8.329, 0.738, 22.809], [5.48, 5.986, 20.8], [2.758, 5.987, 20.996], [1.642, 4.238, 21.287], [5.706, 5.975, 18.483], [5.204, 6.669, 12.379], [0.806, 2.429, 18.445], [9.475, 5.983, 22.382], [5.52, 4.24, 22.759], [1.6, 7.761, 19.168], [1.489, 4.26, 19.234], [0.27, 7.74, 22.749], [4.332, 9.907, 17.492], [5.872, 5.101, 16.616], [1.642, 7.738, 21.279], [10.236, 10.375, 15.09], [8.328, 4.238, 22.811], [5.033, 1.531, 14.406], [0.269, 4.233, 22.757], [7.056, 8.925, 17.055], [1.689, 0.646, 19.208], [9.2, 5.389, 19.017], [3.478, 8.506, 16.315], [2.414, 5.037, 16.633], [6.891, 7.733, 21.281], [0.146, 5.836, 17.702], [2.755, 2.49, 20.999], [6.991, 0.667, 19.136], [6.406, 7.734, 19.26], [6.029, 0.944, 11.705], [0.231, 2.48, 20.801], [2.317, 5.947, 18.452], [8.01, 5.984, 20.989], [3.329, 9.156, 14.359], [5.476, 2.496, 20.8], [6.892, 0.738, 21.281], [2.755, 9.488, 20.988], [0.579, 9.516, 18.535], [5.518, 0.739, 22.748], [4.062, 3.565, 16.977], [0.223, 8.516, 14.989], [8.329, 7.73, 22.809], [10.262, 0.798, 17.655], [8.005, 2.489, 20.994], [3.079, 7.741, 22.806], [7.935, 2.07, 16.513], [4.226, 2.489, 22.386], [1.549, 8.894, 16.713], [1.64, 0.737, 21.282], [7.952, 6.45, 17.758], [3.079, 0.736, 22.807], [9.319, 3.487, 18.672], [0.228, 9.489, 20.795], [5.52, 7.738, 22.752], [5.954, 9.552, 18.567], [2.642, 5.396, 14.62], [3.078, 4.241, 22.816], [4.227, 5.988, 22.385], [7.33, 2.482, 18.299], [5.478, 9.483, 20.793], [9.343, 8.566, 18.411], [6.49, 3.907, 14.114], [7.045, 4.454, 19.151], [0.235, 5.983, 20.802], [4.078, 4.767, 18.646], [0.269, 0.733, 22.755], [8.002, 9.485, 20.999], [8.241, 6.477, 11.593], [0.306, 3.165, 16.517], [3.43, 0.935, 18.281], [0.961, 6.548, 15.186], [1.235, 2.747, 11.951], [3.787, 0.381, 13.822], [9.14, 7.865, 15.859], [0.122, 4.999, 16.001], [7.105, 5.183, 15.229], [1.018, 4.234, 14.152], [2.492, 6.422, 12.916], [4.017, 7.163, 17.804], [6.904, 7.233, 12.558], [3.996, 3.866, 14.81], [3.956, 6.893, 15.035], [0.998, 7.047, 11.92], [5.05, 4.832, 11.269], [3.758, 7.682, 13.178]]}, "structure_after_r2SCAN": {"cell_angstrom": [10.5, 10.5, 28.0], "elements": "Si O Si O O Si Si O Si O O O O Si O Si O O O O Si O Si O O Si Si Si O O O O Si O O Si O O O Si O O O Si O Si O O O O O O O Si Si O O O O O O O Si Si Si O Si O O Si O O Hf Hf Hf Hf Hf O O O Hf Hf O Hf Hf O O O O O O Hf O O O O O O Hf Hf O Hf O O O O O O Hf O O O Hf O Hf O Hf Hf O O O O O Hf O Hf O O O O O Hf Hf O Hf Hf O O O O O O O O O O Li O O Li O Ti Ti O O O Ti O O Li Li Ti", "tags": "111100101001000000000101111000010101001010100010101100110001111111110011222122222111221121121212111112121112121222121121221212121221122121112122111111111111111111", "positions_angstrom": [[7.071, 4.74, 9.018], [4.789, 2.967, 12.238], [1.778, 1.059, 11.541], [5.443, 2.048, 17.608], [0.617, 8.298, 5.675], [5.634, 7.336, 8.356], [5.192, 2.763, 13.855], [6.863, 6.361, 8.806], [10.262, 9.489, 12.005], [8.092, 10.269, 7.752], [0.619, 5.64, 5.811], [4.832, 7.842, 9.655], [3.835, 1.949, 5.185], [0.667, 4.243, 6.641], [4.625, 6.351, 7.53], [8.202, 0.136, 6.157], [4.425, 3.103, 7.427], [7.179, 9.641, 5.345], [0.771, 4.534, 8.24], [8.822, 2.155, 8.386], [4.677, 1.736, 8.265], [5.918, 4.124, 9.865], [8.435, 2.931, 7.019], [2.494, 8.935, 9.285], [2.592, 1.945, 17.363], [0.143, 3.155, 12.969], [4.676, 1.595, 11.332], [1.352, 7.004, 6.271], [7.817, 1.752, 6.034], [5.42, 7.312, 5.184], [9.778, 3.491, 6.319], [0.033, 9.173, 10.392], [3.579, 0.453, 5.828], [8.804, 10.131, 12.374], [2.006, 3.444, 6.208], [3.282, 7.801, 10.092], [9.753, 10.49, 5.677], [1.272, 7.04, 7.905], [3.167, 8.253, 11.633], [5.799, 8.831, 5.75], [6.727, 8.807, 12.0], [2.869, 7.014, 5.723], [3.348, 0.839, 11.978], [7.788, 0.97, 8.8], [6.238, 1.427, 8.589], [0.658, 9.84, 6.173], [8.542, 4.565, 9.747], [2.009, 0.063, 5.618], [0.123, 6.041, 10.312], [0.725, 9.852, 7.782], [7.984, 0.239, 10.194], [10.536, 8.118, 12.852], [3.978, 0.544, 7.406], [3.627, 3.347, 6.031], [8.326, 7.587, 17.121], [1.494, 0.765, 9.967], [5.976, 8.555, 7.343], [4.214, 4.76, 5.432], [7.401, 4.099, 7.542], [7.045, 6.55, 14.306], [8.904, 4.576, 15.433], [4.151, 1.817, 9.816], [9.3, 5.256, 10.946], [1.186, 5.91, 9.062], [7.351, 10.252, 11.593], [9.722, 2.122, 13.76], [1.137, 9.804, 9.332], [9.838, 4.258, 12.09], [4.566, 9.791, 5.267], [4.319, 6.324, 5.927], [0.952, 0.003, 12.433], [2.58, 6.302, 9.878], [6.864, 3.792, 21.172], [9.451, 2.038, 22.27], [4.2, 9.041, 22.263], [9.631, 1.287, 15.614], [9.453, 9.038, 22.268], [8.304, 0.292, 22.696], [5.454, 5.539, 20.687], [2.733, 5.54, 20.883], [1.617, 3.792, 21.174], [5.661, 5.557, 18.38], [5.255, 6.467, 12.312], [0.78, 2.011, 18.329], [9.45, 5.537, 22.27], [5.495, 3.794, 22.646], [1.564, 7.345, 19.057], [1.478, 3.823, 19.123], [0.244, 7.293, 22.636], [4.314, 9.53, 17.452], [5.833, 4.715, 16.52], [1.617, 7.292, 21.166], [10.204, 10.022, 14.985], [8.303, 3.792, 22.698], [5.185, 1.284, 14.345], [0.244, 3.787, 22.644], [6.992, 8.487, 16.928], [1.666, 0.212, 19.095], [9.153, 4.985, 18.894], [3.474, 8.166, 16.262], [2.385, 4.644, 16.529], [6.866, 7.286, 21.168], [0.119, 5.436, 17.616], [2.73, 2.043, 20.886], [6.985, 0.228, 19.02], [6.428, 7.289, 19.15], [6.028, 0.741, 11.648], [0.206, 2.034, 20.688], [2.279, 5.526, 18.35], [7.985, 5.537, 20.876], [3.464, 8.872, 14.337], [5.451, 2.049, 20.687], [6.867, 0.291, 21.168], [2.73, 9.042, 20.875], [0.536, 9.104, 18.432], [5.493, 0.293, 22.635], [4.03, 3.15, 16.874], [0.23, 8.178, 14.904], [8.304, 7.284, 22.696], [10.211, 0.405, 17.552], [7.979, 2.043, 20.882], [3.054, 7.295, 22.693], [7.906, 1.712, 16.413], [4.201, 2.043, 22.273], [1.532, 8.548, 16.614], [1.614, 0.291, 21.169], [7.926, 6.026, 17.566], [3.054, 0.29, 22.694], [9.298, 3.092, 18.588], [0.202, 9.042, 20.682], [5.494, 7.292, 22.639], [5.946, 9.118, 18.476], [2.657, 5.077, 14.532], [3.053, 3.794, 22.703], [4.202, 5.542, 22.272], [7.299, 2.06, 18.203], [5.453, 9.037, 20.68], [9.294, 8.149, 18.292], [6.518, 3.718, 14.028], [7.017, 4.042, 19.033], [0.209, 5.536, 20.689], [4.039, 4.348, 18.537], [0.244, 0.286, 22.642], [7.976, 9.038, 20.886], [8.312, 6.319, 11.669], [0.255, 2.791, 16.428], [3.415, 0.545, 18.203], [0.98, 6.222, 15.114], [1.26, 2.532, 11.942], [3.965, 0.081, 13.746], [9.136, 7.518, 15.737], [0.126, 4.637, 15.894], [7.11, 4.951, 15.194], [1.005, 3.925, 14.12], [2.57, 6.091, 12.822], [3.989, 6.766, 17.722], [6.939, 7.066, 12.563], [4.0, 3.539, 14.73], [3.955, 6.559, 14.971], [1.134, 6.859, 11.853], [5.003, 4.695, 11.258], [3.809, 7.393, 13.145]]}, "run_times": ["melt and quench of 2 cells with the learned potential PET-MAD, 64 runs (162 atoms): 2,114 to 5,623 s each on 4 vCPUs (AMD EPYC, Intel Xeon).", "r²SCAN relaxation, 128 runs (162 atoms): 72 to 1,006 s each on 16 vCPUs (AMD EPYC, Intel Xeon).", "HSE06 single point, 4 runs (162 atoms): 407 to 1,090 s each on 16 vCPUs (AMD EPYC, Intel Xeon)."]}